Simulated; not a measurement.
{"formula": "AcNbVO6", "space_group": "C2", "property": "band gap", "method": {"name": "HSE06, without phonons or spin–orbit coupling, but for the values that name the coupling", "program": "dft", "known_error": "In our tests on seven magnetic oxides of Ti or V, HSE06's gap was 0.9 to 2.2 eV wider than the measured one."}, "notes": ["The least direct gap is taken within one spin.", "HSE06's band edges were sought on its k-mesh, at points where the ground state's bands lie at or near their edges, and where its own levels pointed to a narrower gap. So a place that symmetry doesn't fix is usually taken from those bands, and is only rough.", "Excitations within a partly filled d shell can absorb light far below this gap.", "That is with the moments along c, and is only an estimate, since a magnet's band edges may be other states in the two methods.", "Coordinates of k are in the reciprocal axes of the conventional cell.", "The remaining notes are on the crystal's structure and ground state.", "r²SCAN+U can choose the wrong magnetic order, or give one to a crystal that really has none.", "A U can give moments to a compound with one d electron that really has none, as it does the metal SrVO₃, and VO₂, whose ions really pair."], "caution": "The crystal's structure or ground state is in some doubt; see the notes after the results.", "structure": {"cell": {"a": 5.139, "b": 9.146, "c": 5.349, "beta": 91.5}, "sites": [["Ac", "2a", 0, 0, 0], ["Nb", "2b", 0, 0.662, 0.5], ["V", "2b", 0, 0.3366, 0.5], ["O", "4c", 0.1173, 0.4979, 0.2927], ["O", "4c", 0.1866, 0.1913, 0.2901], ["O", "4c", 0.2001, 0.8107, 0.3]], "relaxed_in": "r²SCAN+U (U = 1 eV on V)", "starting_structure": "a calculated one from the Alexandria database"}, "values": {"band_gap_eV": 3.01, "gap_type": "indirect", "valence_top_at": "zone-boundary point k = (0, 1, 0.5)", "conduction_bottom_at": "near k = (0.25, 1, 0.14)", "least_direct_gap_eV": 3.05, "least_direct_gap_at": "near k = (0.14, 1, −0.46)", "band_gap_with_spin_orbit_eV": 3.01, "sizes_of_the_largest_moments_within_atomic_spheres_μB": {"V": 0.79}}, "ground_state": {"method": "r²SCAN+U", "program": "dft", "energy_above_hull_meV_per_atom": 41, "band_gap_eV": 1.41, "band_gap_with_spin_orbit_eV": 1.4, "magnetic_order": "ferromagnetic", "kind_of_order_is_decided_in_this_method": false}, "notes_on_the_results": {"notes": ["Both edges belong to the majority spin.", "Spin–orbit coupling doesn't change the gap in r²SCAN+U on this structure, and so is taken not to change HSE06's.", "The remaining notes are on the crystal's structure and ground state.", "The magnetic order is undecided, since the lowest states are too close to rank with confidence.", "The gap depends on the order: in r²SCAN+U and on the same k-points, another state, with opposed spins and no net moment, has a gap that is 0.08 eV wider."]}, "run_times": {"this_property": ["HSE06 single point with band energies (9 atoms, 4×4×4 k-mesh, bands at 5 k-points, spin-polarised): 79 s on 16 vCPUs (Intel Xeon)."]}}